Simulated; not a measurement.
{"film": "amorphous In–Zn oxide (In:Zn = 5:1)", "defect": "an oxygen vacancy", "method": "Plane-wave PAW DFT in VASP 6.6.1, with the potentials In_d, Ga_d_GW, Zn, O and H, at 450 eV, in a periodic amorphous cell of about 72 metal atoms, made self-consistent at the one k-point (¼, ¼, ¼). Each run begins with a rough one in PBEsol, which in a charged cell gives a BRMIX warning, as it starts from neutral atoms. Every run is a single point at a structure that r²SCAN relaxed in our DFT code, in a cell that a learned potential had quenched. A defect's structure is a minimum from a search about one site. It needn't be the lowest there, nor its charge the stable one. The cell has one defect for about 100 O, and a uniform background cancels any charge. Its O are matched to the perfect film's by the least movement, which also names any vacant site, and a distance from the defect is from the nearest of that site and its H. r²SCAN and LAK are meta-GGAs, and HSE06 is a screened hybrid. A quadrupole coupling, as NMR sees it, is C_Q = eQV_zz/h, where V_zz is the largest principal value in size of the electric field gradient at the nucleus, with the atoms at rest and no spin. η is that tensor's asymmetry, from 0 to 1, and near 1 the sign of C_Q means little. Q is 2.85783 for ²H, −25.58 for ¹⁷O, 772 for ¹¹⁵In, 107 for ⁷¹Ga and 122 for ⁶⁷Zn, in mb (Pyykkö, Mol. Phys. 116, 1328, 2018), the last good to 8%. The cores are frozen, so their polarisation is left out. The atoms described are any H, any hydroxyl's O, the nearest metal to any H on metal and, where electrons are trapped, the nearby metal or pair of metals whose spheres gain most s electrons in r²SCAN. Beside an H, those must also match the metals that hold the electrons in our DFT code. If that leaves no O or no metal, the most changed one is added, which is that within 4 Å whose 1s level the defect moves most, up or down. In, Ga and Zn count as bonded to O within 2.65, 2.35 and 2.5 Å, and to H within 2.45, 2.2 and 2.25, and H to O within 1.3.", "film's_making": "The film is modelled by 7 cubic, periodic and stoichiometric cells of 174 atoms, with no surface and no hydrogen of their own. A learned potential cooled each from a melt, at 30 K/ps from 1,900 to 700 K, at no pressure. Most compositions were cooled more slowly, but those like this one then tend to crystallise. 1 more of this film's cells was dropped for beginning to crystallise. r²SCAN relaxed the cells to zero pressure, though a cube keeps a shear stress of about 1 GPa, and aged them: it put a vacancy (neutral, and +2) or a proton at each O, or a hydride beside each metal atom, relaxed, undid that and relaxed again, and kept any form that was over 0.04 eV lower with no O–O or metal–metal bond. A wider search can still find lower ones. A sputtered or ALD film isn't made so, and its structure may differ.", "known_errors": "Against PySCF's r²SCAN with all electrons in 11 small molecules, the gradients at In, Ga and Zn were on average 10 to 12% too small with the usual potentials, and 2 to 4% with semicore ones, which free the next s and p shells. With either they were about 4% too small at O, and 3% too large at H. In four cells of amorphous InGaZnO₄, semicore potentials raised In's by 10%, Ga's by 9% and Zn's by 4%. No value here is corrected for that. In five defects' cells with the usual potentials, a cutoff of 600 eV or four k-points moved an element's in r²SCAN by under 1% on average. No larger cell was tried, and no second code has repeated a film.", "lab_check": "Against seven measured couplings of Zn, Ga and O in crystalline oxides and hydroxides, r²SCAN's median miss was 20%, which misses our bar of 15%, LAK's 20% and HSE06's 18%. r²SCAN's were 20 to 26% too small at three Ga, 43% at the one Zn, and up to 17% too large at three O. With semicore potentials, which we tried afterwards, its median miss was 18%. We found none at In or H, or in a film.", "series": "Quadrupole couplings: oxygen vacancies in amorphous In–Zn oxide (In:Zn = 5:1)", "cell": {"name": "cell 7, site 101", "atoms_with_no_defect": "In60 Zn12 O102", "side_Å": 13.26, "film's_density_g/cm³": 6.63}, "charge": "0", "metals_about_the_vacant_site_in_the_perfect_film": "In3", "atoms_within_4_Å_of_the_defect_or_described_below,_by_their_numbers_in_this_cell,_xyz_in_Å": "the vacant site: 0.00 0.00 0.00; In 32: 1.02 -0.61 1.14; In 22: 0.00 1.72 -0.19; In 37: -1.20 -1.11 -1.15; O 92: -2.00 0.86 -0.53; O 134: 2.02 1.01 2.04; O 123: 0.30 1.99 -2.36; O 115: 0.20 -1.73 2.64; O 86: 2.56 -1.82 0.40; O 100: -1.70 -2.68 0.55; O 91: -0.21 3.03 1.51; O 95: -0.17 -2.89 -1.82; O 84: -1.46 -0.36 -3.16; O 93: 1.77 3.06 -0.39; In 21: 1.82 -3.10 -1.07; O 160: -3.19 -1.53 -1.59; O 153: 2.56 -1.76 -2.50", "about_this_form": ["The perfect film here is a lower form of the cell, to which the search for this defect led."], "nuclei": [{"nucleus": "¹⁷O of atom 160", "is": "the most changed O within 4 Å", "neighbours_(and_how_many_O_each_metal_has)": "In at 2.08 Å (5 O), In at 2.12 Å (5 O), In at 2.15 Å (6 O)", "from_the_defect_Å": 3.88, "in_the_perfect_film": "In at 2.10 Å (5 O), In at 2.16 Å (6 O), In at 2.23 Å (6 O), In at 2.38 Å (6 O)", "moved_from_there_Å": 1.1, "in_the_perfect_film_in_r²SCAN": {"C_Q_MHz": -2.8, "η": 0.69}, "C_Q_MHz": {"r²SCAN": -2.6, "LAK": -2.4, "HSE06": -2.78}, "η": {"r²SCAN": 0.84, "LAK": 0.75, "HSE06": 0.91}}, {"nucleus": "¹¹⁵In of atom 32", "is": "a metal with a share of the trapped electrons", "neighbours": "O at 2.04, 2.09 and 2.11 Å; nearest metal In at 2.88 Å", "from_the_defect_Å": 1.65, "in_the_perfect_film": "O at 2.02, 2.05, 2.06, 2.09 and 2.38 Å; nearest metal In at 3.22 Å", "moved_from_there_Å": 0.43, "s_electrons_gained_in_r²SCAN": 0.11, "in_the_perfect_film_in_r²SCAN": {"C_Q_MHz": -129, "η": 0.69}, "C_Q_MHz": {"r²SCAN": -143, "LAK": -151, "HSE06": -154}, "η": {"r²SCAN": 0.2, "LAK": 0.16, "HSE06": 0.2}}, {"nucleus": "¹¹⁵In of atom 22", "is": "a metal with a share of the trapped electrons", "neighbours": "O at 2.16, 2.20, 2.21 and 2.22 Å; nearest metal In at 2.88 Å", "from_the_defect_Å": 1.73, "in_the_perfect_film": "O at 2.07, 2.14, 2.15, 2.21 and 2.27 Å; nearest metal In at 3.04 Å", "moved_from_there_Å": 0.45, "s_electrons_gained_in_r²SCAN": 0.07, "in_the_perfect_film_in_r²SCAN": {"C_Q_MHz": 106, "η": 0.9}, "C_Q_MHz": {"r²SCAN": 186, "LAK": 173, "HSE06": 195}, "η": {"r²SCAN": 0.45, "LAK": 0.5, "HSE06": 0.47}}], "other_atoms_within_4_Å": {"columns": "the atom (and its neighbours), its distance from the defect in Å, C_Q in MHz in the perfect film in r²SCAN, the same here in r²SCAN, LAK and HSE06, and η here in r²SCAN", "rows": ["In 37 (5 O) 2.00 129 -113 -112 -116 0.70", "O 92 (In4) 2.25 3.41 -2.00 -1.88 -2.12 0.41", "O 134 (In4) 3.05 2.27 -1.70 1.55 -1.79 0.87", "O 123 (In3Zn) 3.10 2.52 -2.15 -2.07 -2.21 0.67", "O 115 (In3) 3.16 5.48 5.85 5.27 6.19 0.41", "O 86 (In3) 3.17 3.38 3.60 3.30 3.83 0.09", "O 100 (In3Zn) 3.22 -0.64 0.81 -0.84 0.79 0.89", "O 91 (In3Zn) 3.39 2.91 2.67 2.50 2.81 0.91", "O 95 (In3Zn) 3.42 2.43 2.18 2.01 2.37 0.55", "O 84 (In4) 3.50 3.51 1.83 1.71 1.90 0.87", "O 93 (In3Zn) 3.55 -3.65 -3.16 -2.96 -3.38 0.97", "In 21 (5 O) 3.75 111 89 87 95 0.98", "O 153 (In2Zn) 3.99 4.71 4.81 4.37 5.10 0.42"]}, "run_times": ["r²SCAN ground state, with core levels and field gradients, in VASP, 2 runs (173 to 174 atoms): 563 to 649 s each on 16 vCPUs (AMD EPYC, Intel Xeon).", "LAK ground state, with core levels and field gradients, in VASP (173 atoms): 882 s on 16 vCPUs (AMD EPYC).", "HSE06 ground state, with core levels and field gradients, in VASP (173 atoms): 2,921 s on 16 vCPUs (AMD EPYC)."]}